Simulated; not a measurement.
{"formula": "TlBa2TaO6", "space_group": "I4/m", "property": "effective masses", "method": {"name": "r²SCAN without spin–orbit coupling or phonons, as the bare bands' conductivity masses, averaged over each edge's carriers at 300 K", "program": "The DFT code and BoltzTraP2 26.3.1", "known_error": "In our tests against HSE06 with spin–orbit coupling, r²SCAN's mean masses were 8% off for the electrons of 12 semiconductors and 13% off for the holes of nine, which were mostly too light."}, "notes": ["A carrier's mass is the harmonic mean over directions.", "The distance to the next band is the least at one k-point, among the states within 0.1 eV of the edge.", "Spin–orbit coupling on its heavy atoms can change the masses markedly.", "Coordinates of k are in the reciprocal axes of the conventional cell.", "The remaining notes are on the crystal's structure and ground state.", "The gap in r²SCAN is typically 20 to 30% too narrow, by our tests."], "structure": {"cell": {"a": 5.938, "c": 8.478}, "sites": [["Tl", "2a", 0, 0, 0], ["Ba", "4d", 0, 0.5, 0.25], ["Ta", "2b", 0, 0, 0.5], ["O", "4e", 0, 0, 0.2657], ["O", "8h", 0.235, 0.2958, 0]], "relaxed_in": "r²SCAN", "starting_structure": "a calculated one from the Alexandria database"}, "values": {"electron_mass_mₑ": 0.36, "electron_masses_by_direction_mₑ": {"in the ab plane": 0.36, "along c": 0.37}, "electron_density_of_states_mass_mₑ": 0.57, "effective_density_of_conduction_states_at_300_K_per_cm3": 1.1e+19, "conduction_bottom_at": "zone-boundary point k = (0.5, 0.5, 0)", "distance_to_the_next_conduction_band_eV": 2.01, "hole_mass_mₑ": 0.91, "hole_masses_by_direction_mₑ": {"in the ab plane": 0.94, "along c": 0.86}, "hole_density_of_states_mass_mₑ": 9.6, "effective_density_of_valence_states_at_300_K_per_cm3": 7.4e+20, "valence_top_at": "zone-boundary point k = (0.5, 0, 0.5)", "distance_to_the_next_valence_band_eV": 0.0}, "ground_state": {"method": "r²SCAN", "program": "dft", "energy_above_hull_meV_per_atom": 0, "magnetic_order": "none"}, "run_times": {"this_property": ["r²SCAN single point with band energies (10 atoms, 4×4×4 k-mesh, bands at 52 k-points): 14 s on 4 vCPUs (Intel Xeon).", "r²SCAN single point with band energies, 5 runs (10 atoms, 4×4×4 k-mesh): from 9 s (bands at 265 k-points) to 18 s (bands at 320 k-points) on 16 vCPUs (Intel Xeon), summing to 65 s.", "BoltzTraP2, band interpolation and Boltzmann transport (10 atoms, 6 bands, 820 irreducible k-points): 39 s on 4 vCPUs (AMD EPYC).", "Together these used 21 vCPU-minutes."]}}